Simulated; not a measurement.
{"formula": "CoB", "space_group": "Cmcm", "property": "Bader charges", "method": {"name": "r²SCAN, with Bader's analysis of the density", "program": "our DFT code", "known_error": "In our tests on over 100 crystals, our DFT code's and VASP's mean charges of an element differed by 0.01 e in the median, and by about 0.3 e at most, in perchlorates, where our DFT code's match a calculation with all the electrons."}, "notes": ["A Bader charge is not an oxidation state: in a salt it's usually smaller, and in an alloy it also counts how the atoms share the space.", "Our own script averages the atoms' charges, and gives any maximum of the density on a bond between two like atoms of a non-metal or metalloid to those atoms.", "Electrons between the atoms, as in an electride, count as an atom's unless the density has a maximum there.", "The remaining notes are on the crystal's structure and ground state.", "r²SCAN puts the magnetic metals Cr, Fe and Co too low in energy beside many of their compounds, so one that has been made can seem unstable, most of all where that element is among its competing phases."], "caution": "The crystal's structure or ground state is in some doubt; see the notes after the results.", "structure": {"cell": {"a": 2.843, "b": 7.128, "c": 3.014}, "sites": [["Co", "4c", 0, 0.1387, 0.25], ["B", "4c", 0, 0.4269, 0.25]], "relaxed_in": "r²SCAN", "starting_structure": "a calculated one from the Alexandria database"}, "values": {"mean_charges_e": {"Co": 0.25, "B": -0.25}, "mean_basin_volumes_Å3": {"Co": 8.7, "B": 6.5}}, "ground_state": {"method": "r²SCAN", "program": "our DFT code", "energy_above_hull_meV_per_atom": 20, "magnetic_order": "antiferromagnetic", "kind_of_order_is_decided_in_this_method": false}, "notes_on_the_results": {"notes": ["The remaining notes are on the crystal's structure and ground state.", "The crystal lies 20 meV per atom above another structure of this formula, a measured one (COD 9008945) in space group Pnma.", "The magnetic order is undecided, since the lowest states are too close to rank with confidence. DFT often gives a metal weak moments that the real one lacks, so this one's may not be real."]}, "run_times": {"this_property": ["Our DFT code, r²SCAN single point with Bader charges (8 atoms, 3,648 k-points, spin-polarised): 89 s on 16 vCPUs (AMD EPYC)."]}}